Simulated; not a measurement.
{"formula": "YSc3O6", "space_group": "P2_1/m", "property": "point defect", "of": {"defect": "Y on Sc's site", "site": ["Sc", "2e", 0.677, 0.25, 0.0091]}, "method": {"name": "r²SCAN supercell at one k-point, searched from several starting structures in PBEsol, corrected for its size, and set against HSE06's band edges", "program": "VASP 6.6.1, with our DFT code for the band edges and the permittivity, and pydefect 0.10.1 for the correction", "known_error": "This sort of defect wasn't checked systematically, but donors' levels deeper than 0.1 eV were 0.4 eV from measured ones on average, and anion vacancies' 0.6 eV; formation energies were 0.5 eV off for Schottky and Frenkel pairs, nearly all in halides, and a like calculation of neutral oxygen vacancies was 0.8 eV off."}, "notes": ["O₂ is taken as no richer than at 1000 K and 1 bar, and all else is at 0 K.", "An electron that might trap itself beside it wasn't sought. Only the nearest neighbours are listed, so longer bonds may be left out. HSE06 often makes so wide a gap too narrow, by a few tenths of an eV or, in the widest, by over 2 eV, so levels may lie further from one edge or both than is given, and one just inside the true gap may be missed. The edges' error also passes into the formation energies of charged states, and of those with a shallow or localised carrier.", "The remaining notes are on the crystal's structure and ground state.", "The gap in r²SCAN is typically 20 to 30% too narrow, by our tests."], "caution": "Some of these results are doubtful; see the notes after them.", "structure": {"cell": {"a": 8.65, "b": 3.183, "c": 8.791, "beta": 108.04}, "sites": [["Y", "2e", 0.0567, 0.25, 0.1948], ["Sc", "2e", 0.1676, 0.25, 0.5907], ["Sc", "2e", 0.4519, 0.25, 0.3308], ["Sc", "2e", 0.677, 0.25, 0.0091], ["O", "2e", 0.1179, 0.25, 0.9559], ["O", "2e", 0.3975, 0.25, 0.5584], ["O", "2e", 0.465, 0.25, 0.102], ["O", "2e", 0.7219, 0.25, 0.7703], ["O", "2e", 0.7949, 0.25, 0.2573], ["O", "2e", 0.9243, 0.25, 0.5924]], "relaxed_in": "r²SCAN", "starting_structure": "a calculated one from the Alexandria database"}, "values": {"host_band_gap_eV": 4.27, "stable_charges": [0], "transition_levels": [], "formation_energy_with_fermi_level_at_valence_band_top_eV": {"0": 0.15}, "formation_energy_with_fermi_level_in_mid_gap_eV": 0.15, "growth_for_these_energies": {"favours_the_defect": "most", "chemical_potentials_from_elements_at_0_K_eV": {"Y": -0.05, "Sc": 0.0}, "in_equilibrium_with": ["the phases into which the crystal would decompose, in its place", "solid Y₃ScO₆ (structure by analogy)"]}}, "ground_state": {"method": "r²SCAN", "program": "our DFT code", "energy_above_hull_meV_per_atom": 42, "magnetic_order": "none"}, "notes_on_the_results": {"notes": ["Charges from +2 to −2 were calculated, in a supercell of 80 atoms whose images lie 10.2 Å apart. There, at one mean-value k-point, away from Γ, VASP relaxed 16 defect structures with PBEsol, and then, with r²SCAN, the best at each charge that the defect held. A relaxation stops, often at its first step in the second functional, once it is predicted to gain under 4 meV more in the first or 8 meV in the second, and that gain is counted. One that runs out of steps may have up to 50 meV left. The size correction (after Kumagai and Oba) uses a static permittivity of 18 to 22 by axis. Of three sites it is on the one that is lowest at a charge of 0, by 0.15 and 0.37 eV in PBEsol. Its other charges were started only there, and on another site its levels may differ.", "Aligned by the mean electrostatic potential, HSE06's valence-band top lies 0.70 eV below r²SCAN's, and its conduction-band bottom 0.37 eV above r²SCAN's, whose gap is 3.20 eV with the supercell's settings. Unless it is said below, a deep level stays put while those edges move, so its depth changes by that edge's shift.", "At a charge of 0, it has 7 O at 2.18 to 2.36 Å, where Sc had 7 O at 2.06 to 2.33 Å. At a charge of +1 the defect has the localised hole. It is shared by two O, which close from 2.67 to 2.35 Å and hold 49% and 25% of its orbital.", "These energies put the crystal 42 meV per atom above its competing phases of other formulas, so it is taken as level with them, which narrows the chemical potentials' range or fixes them.", "The following capture's numbers are only for information, and aren't settled, since the energy of one of its two charges isn't. At a charge of +1 the defect can capture an electron from the conduction-band bottom, which frees 3.93 eV. The atoms then move, by 1.9 amu^½ Å in mass-weighted distance, and give 1.12 eV to phonons, so the emission peaks at 2.82 eV. Of that relaxation, 0.30 eV is the correction for the cell's size, mostly for the ions' polarisation beyond it. The motion and its forces are only those within the cell. By the forces that set off that motion, the phonons' mean energy is 58 meV, and so the Huang–Rhys factor is 19. That makes the band 0.60 eV wide at half its height in the cold, and 0.67 eV at 300 K. The two states' parabolas cross 1.8 eV up, which is the classical barrier to capture without light. Any error in HSE06's gap passes into these energies.", "A hole traps itself beside it by 0.34 eV, and in the perfect crystal by 0.32 eV, so the defect hardly binds it, and the energy and levels at a charge of +1 aren't counted.", "These numbers aren't settled, and are only for information. With the Fermi level at the valence-band top, the formation energy came out at 0.87 eV at a charge of +2 and −0.19 eV at +1. A localised carrier's energy is from an orbital of the distorted cell without it, and moves with its band edge from r²SCAN to HSE06. Counted from the valence-band top, the runs put the level (+1/0) at 0.34 eV."]}, "run_times": {"this_property": ["Our DFT code, r²SCAN single point (20 atoms, 48 k-points): 11 s on 4 vCPUs (Intel Xeon 6975P-C).", "Our DFT code, HSE06 single point (20 atoms, 30 k-points): 38 s on 16 vCPUs (Intel Xeon).", "Our DFT code, r²SCAN single point with band energies (20 atoms, 84 k-points, bands at 4 k-points): 5 s on 16 vCPUs (AMD EPYC).", "Our DFT code, r²SCAN DFPT Γ-point phonons, permittivity and Born charges with their ground state (20 atoms, 48 k-points, further k-points of its own for the field's response): 5 s on one H100 GPU.", "pydefect, finite-size charge corrections, 21 runs: 2 to 4 s each on 4 vCPUs, summing to 58 s.", "Its runs, timed or not, include those on the perfect crystal, and any on an element, but not those behind its hull of competing phases."]}}